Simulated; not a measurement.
{"formula": "NaNdMo2O8", "space_group": "I-4", "property": "relaxed structure and formation energy", "method": {"name": "r²SCAN", "program": "our DFT code", "known_error": "On compounds of trivalent lanthanides with 4f in the core in our tests, it missed measured volumes by 1.5% and five formation enthalpies by 0.1 eV per atom on average. Its competing phases and elements may have used any of our builds. Put on one zero, their energies agreed within 0.13 meV per atom in nine of ten, but about one magnetic run in fifty ended in another state."}, "notes": ["A learned potential took the relaxation's first steps, and DFT finished it. No distortion of lower symmetry was looked for, except any that an order of spins or orbitals brings, so the crystal may be unstable against one.", "The hull is built from a list of measured and predicted phases of these elements, in the same method. Most of those were relaxed by a learned potential and then loosely by DFT, which in a few left the potential's cell as it was.", "A label such as Mo1 counts that element's sites, in the structure's order.", "The formation energy is relative to bcc Na, double hcp Nd, bcc Mo and O₂ molecules.", "Our list of phases has no other structure of this formula, so none was compared.", "The relaxed crystal is itself among the listed phases, one from the Materials Project.", "Nd is calculated as trivalent, with its 4f electrons held in the core, so their moment and levels are left out. Its PAW file is pslibrary's, regenerated with an added f projector that was set by agreement with VASP.", "Holding 4f in the core leaves false steps in formation energy from one lanthanide to the next. In our tests against measurement, and relative to La₂O₃, the sesquioxides in plain r²SCAN are bound too weakly by 0.4 eV for each Pr, 0.25 for Nd and 0.1 for Sm, and too strongly by up to 0.1 for Tb to Er and 0.2 for Tm. Gd's and Lu's, with 4f in the valence, are 0.15 and 0.2 too weak on that scale. The steps are smaller in alloys. The energy above the hull mostly cancels these steps. A frozen 4f shell overstates the lanthanides' contraction. In our r²SCAN tests against measured cells, insulators' volumes were typically 2% too large with Pr or Nd and 1 to 2% too small with Dy to Tm, against 0.5% too large with Y, La or Lu.", "The gap in r²SCAN is usually too narrow, but the 4f levels that are left out, above all Pr's and Tb's, can really lie inside a wide gap, and make the real one narrower still."], "structure": {"cell": {"a": 5.285, "c": 11.49}, "sites": [["Na", "2a", 0, 0, 0], ["Nd", "2c", 0, 0.5, 0.25], ["Mo", "2b", 0, 0, 0.5], ["Mo", "2d", 0, 0.5, 0.75], ["O", "8g", 0.1435, 0.2381, 0.4133], ["O", "8g", 0.1518, 0.7411, 0.8319]], "relaxed_in": "r²SCAN", "before_relaxation": {"source": "a calculated one from the Materials Project", "space_group": "I-4", "cell": {"a": 5.35, "c": 11.659}, "sites": [["Na", "2a", 0, 0, 0], ["Nd", "2c", 0, 0.5, 0.25], ["Mo", "2b", 0, 0, 0.5], ["Mo", "2d", 0, 0.5, 0.75], ["O", "8g", 0.1413, 0.2412, 0.4128], ["O", "8g", 0.152, 0.7441, 0.8316]]}}, "values": {"formation_energy_eV_per_atom": -2.613, "energy_above_hull_meV_per_atom": 0, "band_gap_eV": 3.8, "gap_is_direct": false, "least_direct_gap_eV": 3.84, "density_g_per_cm3": 5.04, "volume_Å3_per_atom": 13.37, "magnetic_order_without_4f_moments": "none", "dimensions_of_bonding": 3, "is_polar": false, "nearest_neighbours_Å": {"Mo–O": 1.78, "Nd–O": 2.45, "Na–O": 2.5}, "neighbours": {"Na": "8 O (4 at 2.50 and 4 at 2.54 Å) [NaO₈ triangular dodecahedron]", "Nd": "8 O (4 at 2.45 and 4 at 2.48 Å) [NdO₈ triangular dodecahedron]", "Mo1": "4 O at 1.78 Å [MoO₄ tetrahedron]", "Mo2": "4 O at 1.78 Å [MoO₄ tetrahedron, angles 106 to 116°]", "O1": "1 Mo at 1.78 Å, 1 Nd at 2.45 Å and 1 Na at 2.54 Å", "O2": "1 Mo at 1.78 Å, 1 Nd at 2.48 Å and 1 Na at 2.50 Å"}, "shortest_distances_of_other_pairs_Å": {"Na–Mo": 3.74, "Nd–Mo": 3.74, "Na–Nd": 3.9, "Mo–Mo": 3.9}, "lowest_mixture_of_other_formulas": [{"formula": "Nd2Mo3O12", "space_group": "C2/c", "share_of_atoms": 0.708, "formation_energy_eV_per_atom": -2.709, "structure_is_from": "the Materials Project"}, {"formula": "Na2MoO4", "space_group": "Fd-3m", "share_of_atoms": 0.292, "formation_energy_eV_per_atom": -2.239, "structure_is_from": "the Materials Project"}], "energy_above_that_mixture_meV_per_atom": -41}, "notes_on_the_results": {"notes": ["Through its 8 O, Na shares edges with 4 Nd, and corners with 8 Mo. Through its 8 O, Nd shares edges with 4 Na, and corners with 8 Mo. Through its 4 O, each Mo shares corners with 4 Na and 4 Nd.", "No moments survive from a start with parallel spins.", "The band gap is indirect, from Γ to a point near k = (0, 0, 0.75). The least direct gap lies at Γ. Here k is in the reciprocal axes of the conventional cell."]}, "run_times": {"relaxation_and_ground_state": ["The learned potential PET-OMat, first guess at the structure, which DFT may not use (12 atoms): 11 s on 4 vCPUs (AMD EPYC).", "Our DFT code, r²SCAN single point, 2 runs (12 atoms): 11 s (75 k-points, spin-polarised) and 21 s (245 k-points) on 4 vCPUs (Intel Xeon).", "Our DFT code, r²SCAN relaxation (12 atoms, 75 k-points, 6 steps): 12 s on 4 vCPUs (Intel Xeon 6975P-C).", "Our DFT code, r²SCAN single point with band energies, 2 runs (12 atoms, 75 k-points): 8 s (bands at 15 k-points) and 28 s (bands at 81 k-points) on 4 vCPUs (Intel Xeon).", "Together these used 6.1 vCPU-minutes."]}}